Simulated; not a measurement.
{"formula": "Cu3NbSe4", "space_group": "P-43m", "property": "piezoelectric response", "method": {"name": "r²SCAN, from the Berry phases and stresses of strained cells, the Born charges and the vibrations at Γ, at 0 K", "program": "dft", "known_error": "In our tests of r²SCAN on three crystals like wurtzite, d₃₃ was 2 to 20% from the measured one, and a soft crystal's coefficients, or those whose electrons' and atoms' parts largely cancel, can be much further off."}, "notes": ["The coefficients are the independent ones of one domain, in Voigt's notation, with x along a and y in the plane of a and b. e is for a held strain, and d for a free crystal.", "The remaining notes are on the crystal's structure and ground state.", "r²SCAN puts Cu's and Ag's filled d levels too high, so such a compound's gap is typically 0.6 to 1.1 eV too narrow, and can close."], "structure": {"cell": {"a": 5.663}, "sites": [["Cu", "3c", 0, 0.5, 0.5], ["Nb", "1b", 0.5, 0.5, 0.5], ["Se", "4e", 0.2505, 0.2505, 0.2505]], "relaxed_in": "r²SCAN", "starting_structure": "a calculated one from the Materials Project"}, "values": {"largest_longitudinal_e_C_per_m2": 0.13, "largest_longitudinal_d_pC_per_N": 3.2, "largest_shear_d_pC_per_N": 5.6, "size_of_hydrostatic_d_pC_per_N": 0.0, "largest_longitudinal_g_mV_m_per_N": 49.6, "largest_thickness_coupling_k2_percent": 0.4, "largest_shear_thickness_coupling_k2_percent": 1.0, "largest_clamped_film_e31f_C_per_m2": 0.14, "largest_harvesting_figure_GPa": 0.3, "e_C_per_m2": {"e14": -0.11}, "d_pC_per_N": {"d14": -5.6}, "elastic_constants_GPa": {"C11": 82.6, "C12": 16.2, "C44": 20.5}}, "ground_state": {"method": "r²SCAN", "program": "dft", "energy_above_hull_meV_per_atom": 0, "magnetic_order": "none"}, "notes_on_the_results": {"notes": ["The longitudinal e is largest in size along [111], at −0.13 C/m². Of that, +0.08 comes from the electrons with the atoms held, and −0.21 from the atoms' shifts, to which the vibration at 316 cm⁻¹ (55% Nb and 39% Se, by kinetic energy) gives −0.19.", "A plate's most nearly longitudinal thickness vibration has a coupling k² of up to 0.4%, with the plate's normal along [111]. Along it, the static permittivity with the cell held is 7.2, and the stiffness against stretching is 66 GPa. A shear thickness vibration's k² is up to 1.0%, with the normal along [110].", "In a film that its substrate holds in the plane, the transverse coefficient e₃₁,f, which is the charge on its faces for a stretch in the plane, is up to 0.14 C/m² in size, with the film's normal along (x, y, z) = (0.39, 0.39, 0.83). The harvesting figure e₃₁,f²/ε is up to 0.3 GPa, with the normal along (x, y, z) = (0.39, 0.39, 0.83), where the film's relative permittivity is 7.3.", "In size, the largest longitudinal d is 3.2 pC/N, along [111]. The largest voltage coefficient g of a plate with electrodes on its faces, which is d over the free crystal's permittivity, both along its normal, is 49.6 mV m/N, along [111]. The largest shear coefficient of any cut is 5.6 pC/N in size, with the field along [001], and the shear in the plane normal to the field. The crystal isn't polar, so an equal pressure on all sides gives no polarisation."]}, "run_times": {"this_property": ["r²SCAN DFPT Γ-point phonons, permittivity and Born charges with their ground state (8 atoms, 5×5×5 k-mesh, 8×8×8 k-mesh for the field's response in a reduced basis): 3.8 min on 16 vCPUs (AMD EPYC).", "r²SCAN single point with Berry-phase polarisation, 3 runs (8 atoms, 6×6×6 k-mesh): 46 to 90 s each on 4 vCPUs (Intel Xeon), summing to 3.6 min.", "Together these used 75 vCPU-minutes."]}}